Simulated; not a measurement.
{"formula": "SbAs3Te6", "space_group": "P2_1/m", "property": "band gap under pressure", "method": {"name": "r²SCAN+rVV10, from cells of slightly less and more volume with the shape and atoms relaxed, at 0 K", "program": "dft", "known_error": "In our tests of r²SCAN on nine mostly stiff crystals without moments, the gap's dE/d ln V was on average 1.0 eV from the measured one and its dE/dP 7 meV per GPa, though a soft crystal's error per GPa can be many times that."}, "notes": ["Its molecules, chains or layers are only weakly bound to one another, so the modulus, and any slope per GPa, is rough.", "The slopes leave out spin–orbit coupling, which can change them.", "The remaining notes are on the crystal's structure and ground state.", "Without spin–orbit coupling, a narrow gap in r²SCAN+rVV10 of a compound of Sb, Te, Hg or Tl can be too wide as well as too narrow."], "caution": "Some of these results are doubtful; see the notes after them.", "structure": {"cell": {"a": 12.136, "b": 4.08, "c": 13.205, "beta": 106.78}, "sites": [["Sb", "2e", 0.1647, 0.25, 0.4679], ["As", "2e", 0.363, 0.25, 0.9466], ["As", "2e", 0.583, 0.25, 0.6301], ["As", "2e", 0.9167, 0.25, 0.1557], ["Te", "2e", -0.0016, 0.25, 0.6368], ["Te", "2e", 0.1361, 0.25, 0.9863], ["Te", "2e", 0.2552, 0.25, 0.2878], ["Te", "2e", 0.5699, 0.25, 0.8961], ["Te", "2e", 0.612, 0.25, 0.4407], ["Te", "2e", 0.7276, 0.25, 0.214]], "relaxed_in": "r²SCAN+rVV10", "starting_structure": "a calculated one from the Alexandria database"}, "values": {"gap_slope_with_pressure_meV_per_GPa": -15.2, "gap_slope_with_log_volume_eV": 0.34, "least_direct_gap_slope_with_log_volume_eV": 0.58, "hydrostatic_bulk_modulus_GPa": 22.5}, "ground_state": {"method": "r²SCAN+rVV10", "program": "dft", "energy_above_hull_meV_per_atom": 31, "band_gap_eV": 0.43, "band_gap_with_spin_orbit_eV": 0.36, "magnetic_order": "none"}, "notes_on_the_results": {"notes": ["With 2% less and more volume (steps of 0.02 in ln V), and the shape and atoms relaxed, the pressure changes by +0.48 and −0.42 GPa, which is a bulk modulus of 22.5 GPa. Each 1% of volume changes a by 0.05%, b by 0.13% and c by 0.68%, and the angles too.", "The r²SCAN+rVV10 gap changes by −6 meV when squeezed and by +7 meV when stretched, so dE/d ln V is 0.34 eV and dE/dP is −15.2 meV per GPa.", "The least direct gap changes by −9 meV when squeezed and by +15 meV when stretched, so its dE/d ln V is 0.58 eV and its dE/dP is −25.9 meV per GPa. The two sides differ, so that slope is rough.", "A slope of under 1 eV in the volume is within the method's error, so even its sign is unsure.", "The remaining notes are on the crystal's structure and ground state.", "The ground state's band edges weren't searched for again with spin–orbit coupling, so its gap with that may be too wide."]}, "run_times": {"this_property": ["r²SCAN+rVV10 relaxation in a fixed cell, 9 runs (20 atoms, 60 k-points): from 22 s (1 step) to 1.7 min (8 steps) on 16 vCPUs, summing to 8.6 min.", "r²SCAN+rVV10 single point with band energies, 3 runs (20 atoms, bands at 53 k-points): from 32 s (48 k-points) to 38 s (42 k-points) on 16 vCPUs (AMD EPYC), summing to 1.8 min.", "Together these used 2.8 vCPU-hours."]}}